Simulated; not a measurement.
{"formula": "BaLaF5", "space_group": "P4/mmm", "property": "band gap", "method": {"name": "HSE06, without phonons or spin–orbit coupling, but for the values that name the coupling", "program": "dft"}, "values": {"band_gap_eV": 8.09, "gap_type": "direct", "valence_top_at": "Γ", "conduction_bottom_at": "Γ", "least_direct_gap_eV": 8.09, "band_gap_with_spin_orbit_eV": 8.07}, "structure": {"cell": {"a": 4.077, "c": 6.548}, "sites": [["Ba", "1a", 0, 0, 0], ["La", "1d", 0.5, 0.5, 0.5], ["F", "1c", 0.5, 0.5, 0], ["F", "4i", 0, 0.5, 0.3]], "relaxed_in": "r²SCAN", "starting_structure": "a calculated one from the Alexandria database"}, "ground_state": {"method": "r²SCAN", "program": "dft", "energy_above_hull_meV_per_atom": 29, "band_gap_eV": 6.22, "magnetic_order": "none"}, "notes_on_the_results": {"notes": ["The gap with spin–orbit coupling is HSE06's, less the 0.02 eV that the coupling takes from the gap in r²SCAN on this structure."], "on_the_method": {"known_error": "In our tests on 19 halides to which it gave over 6 eV, HSE06 was 2 eV narrower than the measured gap on average."}}, "run_times": {"this_property": ["HSE06 single point with band energies (7 atoms, 75 k-points, bands at 7 k-points): 13 s on 16 vCPUs (AMD EPYC).", "r²SCAN+SOC single point with band energies (7 atoms, 96 k-points, with a search for the band edges over many further k-points): 9 s on 16 vCPUs (AMD EPYC).", "Together these used 5.9 vCPU-minutes.", "Of these, the runs added for a study of the band edges with spin–orbit coupling (methods run: r²SCAN+SOC) used 2.4 vCPU-minutes.", "A calculation may also rest on runs that weren't added for it."]}}